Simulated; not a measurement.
{"material": "amorphous Si₇₈La₂₂ oxynitride with 16% N", "family": "silicate glasses and oxynitrides", "design": {"base": "Si", "second": "La", "second_percent": 22, "third": null, "third_percent": 0, "fourth": null, "fourth_percent": 0, "nitrogen": 16}, "nominal_atomic_percent": {"La": 8.0, "N": 10.18, "O": 53.45, "Si": 28.36}, "method": "One cell of this glass, which learned potentials quenched from the melt and DFT then relaxed. One cell's values scatter about the glass's. Springs kept the hot anions from pairing. So fast a quench leaves more disorder than a real glass has, and the composition may really crystallise or unmix. VASP then calculated the cells in r²SCAN+rVV10 at one k-point, without spin. A cell counts as relaxed if no force is over 0.15 eV/Å. A learned potential proposes how the ions follow a strain or a field, and directions in which it slides are pinned. That can leave one cell's modulus a fifth too high. The moduli are Voigt's averages, an upper bound. Neighbours are counted within 1.32 times the cation's usual distance to its three nearest anions, and their means are over the cations. The mean bond length averages each kind of bond's median. The formation energy is from the elements' crystals and molecules, whose runs had their own cutoff and k-meshes, with no correction. The electrons' responses are plain r²SCAN's. The spectrum is of independent electrons on a finer mesh, with the empty bands raised by HSE06's shift. Tauc's line is fitted where α is 30,000 to 200,000 per cm, and no gap is given where it ends well below the cells' lowest transitions. The index is at 633 nm, from ε∞ in a finite field, with that spectrum's dispersion.", "check_against_measurements": {"summary": "Against measurements on dense films and bulk glasses of oxides and oxynitrides, this method's mean error, and its root-mean-square error in a change, were: density 1% low and 5% (45 cases); Young's modulus 18% low and 21% (29 cases); index 1% high and 3% (34 cases); dielectric constant κ 3% low and 37% (76 cases); Tauc gap 13% low and 23% (31 cases, and 1 with no value). Over amorphous materials of all sorts, they were 1% high and 2% for 50 bond lengths, and 1% high and 13% for 53 coordination numbers. No formation energy or thermal conductivity was compared.", "properties": {"density": {"bar": "met", "least_change_taken_as_resolved": "12%"}, "Young's modulus": {"bar": "missed, with an error in a change of 21% (23% among films), against a bar of 11% and 64% for predicting no change", "least_change_taken_as_resolved": "26%"}, "refractive index": {"bar": "missed, with an error in a change of 4.1% among films, against a bar of 3.5% and 19% for predicting no change", "least_change_taken_as_resolved": "7%"}, "dielectric constant κ": {"bar": "missed, with an error in a change of 37% (45% among films), against a bar of 15% and 90% for predicting no change", "least_change_taken_as_resolved": "45%"}, "Tauc gap": {"bar": "missed, with an error in a change of 23%, against a bar of 9% and 39% for predicting no change", "least_change_taken_as_resolved": "26%"}, "mean bond length": {"bar": "missed, with an error in a change of 2.7% among films, against a bar of 2% and 22% for predicting no change", "least_change_taken_as_resolved": "4%"}, "mean coordination number": {"bar": "missed, with an error in a change of 13% (15% among films), against a bar of 10% and 69% for predicting no change", "least_change_taken_as_resolved": "17%"}}}, "atoms_in_the_cell": {"La": 8, "N": 10, "O": 53, "Si": 28}, "density_g_per_cm3": 3.501, "youngs_modulus_gpa": 87.26, "mean_coordination": 4.556, "mean_bond_length_angstrom": 1.927, "formation_energy_ev_per_atom": -2.807, "static_dielectric_constant": 9.035, "refractive_index": 1.716, "tauc_gap_ev": 5.446, "bulk_modulus_gpa": 62.82, "shear_modulus_gpa": 34.395, "electronic_dielectric_constant": 2.895, "hse06_gap_between_levels_at_gamma_ev": 4.934, "failures": [], "structure_from_the_learned_potential": {"cubic_cell_side_angstrom": 11.119, "positions_angstrom": {"La": [[3.684, 1.696, 7.41], [4.286, 9.486, 5.853], [6.612, 6.36, 6.817], [7.326, 0.779, 9.993], [2.497, 9.119, 9.188], [3.525, 1.695, 0.712], [0.37, 1.42, 3.427], [10.728, 5.724, 3.792]], "N": [[3.397, 8.742, 1.955], [4.514, 8.272, 10.543], [8.356, 6.876, 5.095], [1.589, 4.416, 3.934], [7.68, 4.3, 7.566], [8.95, 8.895, 6.782], [10.356, 2.568, 5.537], [0.465, 7.984, 7.782], [10.718, 4.033, 7.953], [6.166, 5.435, 4.592]], "O": [[4.236, 4.171, 3.022], [10.456, 10.733, 1.761], [4.99, 0.854, 5.676], [2.019, 8.363, 5.384], [8.262, 6.201, 2.623], [0.678, 5.066, 10.39], [5.963, 1.341, 0.942], [2.286, 4.152, 1.231], [7.573, 4.298, 1.124], [0.889, 10.445, 4.231], [8.937, 6.388, 0.107], [5.519, 10.033, 1.436], [0.347, 10.997, 10.12], [7.178, 8.287, 10.798], [7.213, 10.663, 5.794], [9.188, 6.415, 7.926], [10.244, 4.791, 1.791], [2.656, 2.182, 2.879], [1.152, 9.179, 0.545], [6.018, 1.94, 8.114], [9.29, 1.934, 3.268], [3.129, 7.644, 7.448], [5.636, 7.219, 1.664], [4.934, 3.868, 0.095], [7.93, 10.822, 1.596], [0.959, 8.012, 2.954], [9.51, 8.411, 9.535], [3.169, 5.419, 10.151], [10.699, 8.066, 4.938], [3.76, 4.806, 5.552], [3.253, 10.672, 7.698], [5.295, 8.742, 3.97], [9.33, 4.414, 9.836], [3.293, 2.761, 9.591], [7.005, 3.332, 9.962], [0.236, 2.513, 10.229], [5.092, 4.375, 8.496], [1.442, 0.735, 1.228], [0.544, 1.48, 7.856], [6.222, 5.916, 10.551], [3.503, 10.666, 10.921], [7.259, 10.355, 8.506], [8.935, 9.383, 3.714], [7.478, 2.113, 5.237], [1.796, 6.716, 0.916], [8.665, 4.329, 4.33], [9.346, 1.176, 9.211], [6.176, 8.609, 6.955], [6.279, 0.515, 3.498], [1.754, 3.269, 6.444], [1.371, 5.919, 6.118], [3.877, 6.619, 3.59], [9.32, 8.644, 1.119]], "Si": [[4.643, 7.859, 2.826], [8.822, 5.345, 1.333], [9.151, 4.781, 8.212], [1.668, 7.421, 6.77], [6.521, 3.438, 8.383], [4.088, 4.143, 9.794], [0.872, 8.89, 4.363], [6.403, 0.172, 1.953], [9.916, 7.947, 7.985], [8.749, 7.94, 10.893], [6.484, 4.393, 11.086], [7.428, 9.681, 7.089], [8.912, 2.686, 4.638], [10.884, 3.962, 9.687], [7.713, 5.693, 4.086], [1.98, 5.332, 0.148], [6.503, 0.826, 5.079], [0.143, 2.816, 6.887], [9.111, 9.857, 2.155], [9.085, 8.374, 5.095], [2.134, 4.602, 5.52], [1.87, 8.16, 1.616], [0.55, 10.709, 0.623], [2.664, 3.781, 2.818], [5.827, 7.415, 0.025], [4.598, 5.263, 4.168], [10.916, 1.214, 9.311], [4.245, 9.463, 0.595]]}}, "structure_relaxed_by_dft": {"cubic_cell_side_angstrom": 11.102, "positions_angstrom": {"La": [[3.653, 1.689, 7.405], [4.323, 9.484, 5.841], [6.397, 6.279, 6.837], [7.291, 0.744, 9.988], [2.513, 9.081, 9.166], [3.547, 1.678, 0.739], [0.332, 1.421, 3.36], [10.674, 5.657, 3.913]], "N": [[3.396, 8.737, 1.933], [4.545, 8.273, 10.518], [8.319, 6.877, 5.129], [1.612, 4.433, 3.935], [7.647, 4.317, 7.538], [8.98, 8.921, 6.785], [10.368, 2.67, 5.464], [0.507, 7.983, 7.778], [10.688, 4.048, 7.917], [6.128, 5.461, 4.572]], "O": [[4.232, 4.149, 3.002], [10.438, 10.728, 1.726], [4.953, 0.877, 5.651], [2.026, 8.372, 5.367], [8.263, 6.216, 2.638], [0.642, 5.069, 10.377], [5.985, 1.377, 0.969], [2.279, 4.137, 1.214], [7.579, 4.297, 1.14], [0.851, 10.437, 4.216], [8.987, 6.36, 0.132], [5.494, 10.062, 1.45], [0.338, 10.982, 10.071], [7.207, 8.258, 10.811], [7.14, 10.623, 5.827], [9.193, 6.431, 7.908], [10.247, 4.763, 1.862], [2.635, 2.176, 2.871], [1.154, 9.168, 0.521], [6.007, 1.921, 8.092], [9.216, 1.908, 3.27], [3.18, 7.613, 7.4], [5.622, 7.186, 1.661], [4.935, 3.883, 0.107], [7.92, 10.781, 1.587], [0.957, 8.003, 2.939], [9.537, 8.395, 9.539], [3.145, 5.39, 10.103], [10.684, 8.032, 4.933], [3.781, 4.813, 5.556], [3.26, 10.64, 7.668], [5.289, 8.704, 3.962], [9.28, 4.413, 9.799], [3.307, 2.729, 9.594], [6.99, 3.312, 9.948], [0.198, 2.511, 10.185], [5.085, 4.353, 8.478], [1.444, 0.741, 1.201], [0.513, 1.488, 7.801], [6.248, 5.907, 10.516], [3.499, 10.657, 10.885], [7.231, 10.271, 8.533], [8.932, 9.382, 3.726], [7.477, 2.102, 5.293], [1.818, 6.714, 0.881], [8.589, 4.326, 4.327], [9.299, 1.156, 9.167], [6.199, 8.532, 6.949], [6.308, 0.511, 3.518], [1.772, 3.278, 6.448], [1.383, 5.913, 6.118], [3.829, 6.605, 3.562], [9.341, 8.615, 1.142]], "Si": [[4.618, 7.838, 2.807], [8.838, 5.336, 1.37], [9.121, 4.806, 8.176], [1.694, 7.42, 6.744], [6.526, 3.414, 8.365], [4.089, 4.122, 9.788], [0.858, 8.875, 4.345], [6.416, 0.191, 1.969], [9.93, 7.948, 7.978], [8.781, 7.91, 10.895], [6.497, 4.387, 11.076], [7.433, 9.629, 7.104], [8.876, 2.699, 4.633], [10.839, 3.97, 9.652], [7.68, 5.725, 4.097], [1.96, 5.318, 0.132], [6.489, 0.829, 5.102], [0.142, 2.845, 6.851], [9.108, 9.836, 2.161], [9.069, 8.361, 5.111], [2.156, 4.601, 5.516], [1.867, 8.148, 1.601], [0.551, 10.696, 0.59], [2.65, 3.778, 2.806], [5.841, 7.4, 0.025], [4.576, 5.26, 4.133], [10.871, 1.212, 9.261], [4.254, 9.461, 0.581]]}}, "run_times": ["melt and quench on the learned potential PET-MAD-S 1.6 (with VASP's single points, to correct its pressure), 6 runs (99 atoms): 4,576 to 8,301 s each on 4 vCPUs (AMD EPYC, Intel Xeon).", "r²SCAN+rVV10 relaxation in VASP, 6 runs (99 atoms): 352 to 3,133 s each on 16 vCPUs (AMD EPYC, Intel Xeon).", "r²SCAN response to a field in VASP, 4 runs (99 atoms): 1,913 to 2,752 s each on 16 vCPUs (AMD EPYC).", "r²SCAN+rVV10 force constants in VASP, 4 runs (99 atoms): 773 to 916 s each on 16 vCPUs (AMD EPYC, Intel Xeon).", "r²SCAN+rVV10 elastic constants in VASP, 6 runs (99 atoms): 905 to 3,067 s each on 16 vCPUs (AMD EPYC, Intel Xeon).", "HSE06 levels in VASP, 4 runs (99 atoms): 237 to 408 s each on 16 vCPUs (AMD EPYC).", "r²SCAN optical spectrum in VASP, 4 runs (99 atoms): 468 to 1,262 s each on 16 vCPUs (AMD EPYC, Intel Xeon).", "r²SCAN response to a field in VASP (again, by damped steps, as the Born charges had missed their sum rule) (99 atoms): 3,582 s on 16 vCPUs (AMD EPYC)."]}